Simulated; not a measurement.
{"formula": "Hg3BeSe4", "space_group": "I-42m", "property": "Seebeck coefficient against doping and temperature", "of": {"carriers": "electrons"}, "method": {"name": "Boltzmann equation at a constant relaxation time, on HSE06's bands with spin–orbit coupling, as our own script fitted them to its levels and r²SCAN's", "program": "The DFT code and BoltzTraP2 26.3.1", "known_error": "In our tests on 16 doped crystals with gaps under 1 eV in r²SCAN, it missed 66 measured coefficients by 20 μV/K in the median, and nine in ten by under 70."}, "notes": ["BoltzTraP2 interpolated the bands from 119 k-points that symmetry leaves distinct, and misses further points near the edges by about 2 meV.", "Each mass is that of one parabolic band with as many electrons and the same conductivity or Seebeck coefficient. Those are of the electrons alone, and count the undoped crystal's own among them.", "The values without an axis are for grains of all orientations side by side.", "While one sign of carrier conducts, the coefficient depends on how the relaxation time changes with energy, and not on its length. The second set of values has scattering in proportion to the density of states, which in doped crystals missed measurements by more, nearly always falling short, and sometimes had the wrong sign.", "The highest power factor is sought among the dopings of 10¹⁷ to 10²¹ per cm³ that give the coefficient the carriers' own sign, and leave the Fermi level within 0.5 eV of the gap.", "Doping only moves the Fermi level in the static crystal's bands, which is crude at 10²¹ per cm³. Phonon drag and polarons are left out, and whether the crystal can be so doped or so heated isn't calculated."], "caution": "Some of these results are doubtful; see the notes after them.", "structure": {"cell": {"a": 5.894, "c": 11.666}, "sites": [["Hg", "2a", 0, 0, 0], ["Hg", "4d", 0, 0.5, 0.25], ["Be", "2b", 0, 0, 0.5], ["Se", "8i", 0.2191, 0.2191, 0.3886]], "relaxed_in": "r²SCAN+rVV10", "starting_structure": "a calculated one from the Alexandria database"}, "values": {"net_doping_per_cm3": [1e+18, 1e+19, 1e+20, 1e+21], "seebeck_coefficient_microvolt_per_K": {"300 K": [-174, -54, null, null], "600 K": [-262, -105, null, null], "900 K": [-313, -149, null, null]}, "seebeck_coefficient_with_scattering_by_density_of_states_microvolt_per_K": {"300 K": [-124, -20, null, null], "600 K": [-200, -50, null, null], "900 K": [-248, -82, null, null]}, "seebeck_coefficient_by_axis_microvolt_per_K": {"a": {"300 K": [-174, -54, null, null], "600 K": [-261, -105, null, null], "900 K": [-313, -149, null, null]}, "c": {"300 K": [-174, -55, null, null], "600 K": [-263, -107, null, null], "900 K": [-313, -151, null, null]}}, "conductivity_over_relaxation_time_1e18_per_ohm_m_s": {"300 K": [0.33, 2.6, null, null], "600 K": [0.3, 2.5, null, null], "900 K": [0.27, 2.3, null, null]}, "conductivity_over_relaxation_time_by_axis_1e18_per_ohm_m_s": {"a": {"300 K": [0.36, 2.8, null, null], "600 K": [0.32, 2.6, null, null], "900 K": [0.29, 2.4, null, null]}, "c": {"300 K": [0.29, 2.3, null, null], "600 K": [0.26, 2.2, null, null], "900 K": [0.24, 2.0, null, null]}}, "undoped_seebeck_coefficient_microvolt_per_K": {"600 K": -480, "900 K": -317}, "undoped_seebeck_coefficient_with_scattering_by_density_of_states_microvolt_per_K": {"600 K": -593, "900 K": -384}, "undoped_seebeck_coefficient_by_axis_microvolt_per_K": {"a": {"600 K": -490, "900 K": -326}, "c": {"600 K": -459, "900 K": -296}}, "undoped_conductivity_over_relaxation_time_1e18_per_ohm_m_s": {"600 K": 0.003, "900 K": 0.059}, "undoped_conductivity_over_relaxation_time_by_axis_1e18_per_ohm_m_s": {"a": {"600 K": 0.0032, "900 K": 0.062}, "c": {"600 K": 0.0026, "900 K": 0.053}}, "undoped_carriers_of_each_sign_per_cm3": {"600 K": 8700000000000000.0, "900 K": 2e+17}, "fermi_level_above_the_conduction_band_bottom_eV": {"300 K": [0.03, 0.19, null, null], "600 K": [-0.02, 0.17, null, null], "900 K": [-0.09, 0.14, null, null]}, "conductivity_mass_in_electron_masses": {"300 K": [0.084, 0.11, null, null], "600 K": [0.095, 0.11, null, null], "900 K": [0.11, 0.12, null, null]}, "seebeck_mass_in_electron_masses": {"300 K": [0.076, 0.085, null, null], "600 K": [0.081, 0.089, null, null], "900 K": [0.087, 0.094, null, null]}, "highest_power_factor_over_relaxation_time_1e10_W_per_m_K2_s": {"300 K": 1.1, "600 K": 2.8, "900 K": 5.2}, "doping_at_that_power_factor_per_cm3": {"300 K": 2e+18, "600 K": 6e+18, "900 K": 1e+19}, "seebeck_coefficient_at_that_power_factor_microvolt_per_K": {"300 K": -135, "600 K": -135, "900 K": -129}, "gap_of_these_bands_eV": 0.71}, "ground_state": {"method": "r²SCAN+rVV10", "program": "dft", "energy_above_hull_meV_per_atom": 38, "magnetic_order": "none"}, "notes_on_the_results": {"notes": ["The bands are r²SCAN's, corrected by a fit to HSE06's own levels at 36 k-points. Near the edges the fit misses a point that is left out of it by about 4 meV, on average.", "The bands have a gap of 0.71 eV, against a gap of 0.24 eV in r²SCAN with spin–orbit coupling. HSE06 was made self-consistent on a thin k-mesh, which can widen a narrow gap by about 0.05 eV.", "Within 0.3 eV of their bottom, the conduction bands have minima at Γ (one valley).", "The undoped values hang on the gap, and the coefficient above all on the assumption that electrons and holes have the same relaxation time. At 600 K they hold only for a perfect crystal, since a real one's defects can outnumber so few carriers. At 300 K the gap is too wide for the sums to give them.", "A null Seebeck coefficient at one doping is where the Fermi level would lie over 0.5 eV beyond the gap, which wasn't calculated.", "The remaining notes are on the crystal's structure and ground state.", "In r²SCAN+rVV10, a gap as narrow as this crystal's is often half the real one, or less."]}, "run_times": {"this_property": ["r²SCAN single point, 2 runs (8 atoms): 8 s (200 k-points) and 11 s (75 k-points) on 4 vCPUs.", "r²SCAN single point with band energies, 3 runs (8 atoms, 147 k-points): from 15 s to 18 s (both of those: bands at 3 k-points) on 4 vCPUs (Intel Xeon), summing to 49 s.", "r²SCAN+SOC single point with band energies, 5 runs (8 atoms, 5×5×5 k-mesh): from 13 s (bands at 5 k-points) to 34 s (bands at 77 k-points) on 16 vCPUs, summing to 1.8 min.", "r²SCAN+SOC single point with band energies (8 atoms, 5×5×5 k-mesh, bands at 4 k-points): 36 s on 4 vCPUs (AMD EPYC).", "Gaussian-process model of a hybrid's correction to the bands, 3 runs: 1 to 2 s each on 4 vCPUs (AMD EPYC), summing to 4 s.", "HSE06+SOC single point with band energies, 2 runs (8 atoms, 16 k-points, light settings): 2.7 min (bands at 13 k-points) and 4.0 min (bands at 18 k-points) on 16 vCPUs (AMD EPYC).", "BoltzTraP2, band interpolation and Boltzmann transport (8 atoms, 8 bands, 119 irreducible k-points): 7 s on 4 vCPUs (AMD EPYC).", "BoltzTraP2, band interpolation and search for valleys (8 atoms, 8 bands, 119 irreducible k-points): 8 s on 4 vCPUs (AMD EPYC).", "Together these used 2.4 vCPU-hours."]}}